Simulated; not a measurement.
{"formula": "K4NaCd3F12", "space_group": "Im-3m", "property": "a calculation that gave no result", "of": {"calculation": "magnetocrystalline anisotropy", "settings": {"functional": "r2SCAN", "self-consistent": false}}, "method": {"name": "magnetocrystalline anisotropy, for the crystal as relaxed in r²SCAN", "program": "dft"}, "notes": ["The remaining notes are on the crystal's structure and ground state.", "Without a U, r²SCAN can turn an insulating oxide or halide with moments into a metal.", "r²SCAN can give a metal moments that are too large, or that the real one lacks, and can choose the wrong order."], "caution": "The crystal's structure or ground state is in some doubt; see the notes after the results.", "structure": {"cell": {"a": 8.685}, "sites": [["K", "8c", 0.25, 0.25, 0.25], ["Na", "2a", 0, 0, 0], ["Cd", "6b", 0, 0.5, 0.5], ["F", "12d", 0.25, 0, 0.5], ["F", "12e", 0.2561, 0, 0]], "relaxed_in": "r²SCAN", "starting_structure": "a calculated one from the Alexandria database"}, "ground_state": {"method": "r²SCAN", "program": "dft", "energy_above_hull_meV_per_atom": 20, "magnetic_order": "ferromagnetic"}, "notes_on_the_results": {"notes": ["No orbital moments are given, since in r²SCAN the moments shrink to 0.09 μB or less, from 0.09 in the ground state. By its cubic symmetry the crystal has no anisotropy of second order.", "The remaining notes are on the crystal's structure and ground state.", "The ground state's Fermi level lies about 0.1 eV below a gap of about 4.7 eV, with 1 hole between them for every 20 atoms. A functional without exact exchange, or a high symmetry, can spread out a carrier that the real crystal traps."]}, "run_times": {"this_calculation": ["r²SCAN single point with force-theorem magnetic anisotropy (20 atoms, 5×5×5 k-mesh, spin-polarised): 27 s on 16 vCPUs (Intel Xeon)."]}}